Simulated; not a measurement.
{"formula": "AgPd2Se3", "space_group": "P-3m1", "property": "band gap", "method": {"name": "HSE06, without phonons or spin–orbit coupling, but for the values that name the coupling", "program": "dft", "known_error": "In our tests on nine compounds of Pd, Pt or Ir without moments, none an oxide, fluoride or chloride, HSE06 missed the measured gap by 0.3 eV on average, either way."}, "notes": ["The change that spin–orbit coupling makes to the gap is from HSE06 made self-consistent with it.", "Coordinates of k are in the reciprocal axes of the conventional cell.", "The remaining notes are on the crystal's structure and ground state.", "r²SCAN puts Cu's and Ag's filled d levels too high, so such a compound's gap is typically 0.6 to 1.1 eV too narrow, and can close."], "structure": {"cell": {"a": 7.376, "c": 5.226}, "sites": [["Ag", "2d", "1/3", "2/3", 0.359], ["Pd", "1a", 0, 0, 0], ["Pd", "3e", 0.5, 0, 0], ["Se", "6i", 0.1737, 0.8263, 0.7555]], "relaxed_in": "r²SCAN", "starting_structure": "a calculated one from the Open Quantum Materials Database"}, "values": {"band_gap_eV": 0.18, "gap_type": "indirect", "valence_top_at": "K", "conduction_bottom_at": "M", "least_direct_gap_eV": 0.39, "least_direct_gap_at": "M", "band_gap_with_spin_orbit_eV": 0.17, "valence_top_with_spin_orbit_at": "near k = (0.33, 0.33, 0.2)", "least_direct_gap_with_spin_orbit_eV": 0.38}, "ground_state": {"method": "r²SCAN", "program": "dft", "energy_above_hull_meV_per_atom": 2, "band_gap_eV": 0.0, "magnetic_order": "none"}, "notes_on_the_results": {"notes": ["At their nearest, the two edges' k-points lie 0.28 Å⁻¹ apart."]}, "run_times": {"this_property": ["HSE06 single point with band energies, 6 runs (12 atoms): from 36 s (60 k-points, bands at 6 k-points) to 66 s (80 k-points, bands at 7 k-points) on 16 vCPUs (AMD EPYC), summing to 4.6 min.", "HSE06 single point, 2 runs (12 atoms): 19 s (60 k-points) and 31 s (80 k-points) on 16 vCPUs (AMD EPYC).", "r²SCAN+SOC single point with band energies (12 atoms, 144 k-points, with a search for the band edges over many further k-points): 32 s on 16 vCPUs (AMD EPYC).", "HSE06+SOC single point with band energies, 3 runs (12 atoms, 60 k-points): from 3.3 min (bands at 1 k-point) to 9.7 min (bands at 6 k-points) on 32 vCPUs, summing to 18 min.", "Together these used 11 vCPU-hours."]}}